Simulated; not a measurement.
{"formula": "CuAlCl4", "space_group": "P-42c", "property": "point defect", "of": {"defect": "Al vacancy"}, "method": {"name": "HSE06 supercell at one k-point, with the atoms held where r²SCAN left them after a search in PBEsol, and corrected for its size", "program": "VASP 6.6.1, with our DFT code for the band gap and the permittivities, and pydefect 0.10.1 for the correction"}, "notes": ["Charges from +1 to −3 were calculated, in a supercell of 48 atoms whose images lie 10.9 Å apart. There, at one mean-value k-point, away from Γ, VASP relaxed 25 defect structures with PBEsol, and then, with r²SCAN, the best at each charge that the defect held. A relaxation stops, often at its first step in the second functional, once it is predicted to gain under 4 meV more in the first or 8 meV in the second, and that gain is counted. One that runs out of steps may have up to 50 meV left. The size correction (after Kumagai and Oba) uses a static permittivity of 4.1 to 5.4 by axis.", "The remaining notes are on the crystal's structure and ground state.", "r²SCAN puts Cu's and Ag's filled d levels too high, so such a compound's gap is typically 1 to 2 eV too narrow, and can close."], "caution": "Some of these results are doubtful; see the notes after them.", "structure": {"cell": {"a": 5.432, "c": 10.016}, "sites": [["Cu", "2e", 0, 0, 0], ["Al", "2b", 0.5, 0, 0.25], ["Cl", "8n", 0.2329, 0.2711, 0.6278]], "relaxed_in": "r²SCAN", "starting_structure": "a calculated one from the Materials Project"}, "values": {"host_band_gap_eV": 4.49, "stable_charges": [0, -1, -2, -3], "further_charges_may_be_stable": true, "transition_levels": [{"charges": "0/-1", "above_valence_band_eV": null, "below_conduction_band_eV": null}, {"charges": "-1/-2", "above_valence_band_eV": 1.17, "below_conduction_band_eV": 3.32}, {"charges": "-2/-3", "above_valence_band_eV": 4.16, "below_conduction_band_eV": 0.33}]}, "ground_state": {"method": "r²SCAN", "program": "our DFT code", "energy_above_hull_meV_per_atom": 0, "magnetic_order": "none"}, "notes_on_the_results": {"notes": ["VASP then ran HSE06 on four of the defect's structures and on the perfect cell, with the atoms held. Those are the states that were stable in r²SCAN or might become so, and the hybrid hasn't tested any other charge. The valence-band top is the perfect cell's highest level, moved by r²SCAN's step from its k-point to the true top, and the gap of 4.5 eV is HSE06's by our DFT code.", "As the Fermi level rises through the gap, the defect's charge goes from 0 to −1, then −2, then −3. (0/−1) isn't settled: at a charge of 0, its hole might trap itself in so polar a crystal, and no distortion that would trap it was calculated. (−1/−2) lies 1.17 eV above the valence-band top and 3.32 eV below the conduction-band bottom. (−2/−3) lies 4.16 eV above the valence-band top and 0.33 eV below the conduction-band bottom. It isn't known whether the defect can turn positive.", "Counting from the valence-band top, the study from r²SCAN's energies, in the same gap, has (0/−1) not settled; (−1/−2) at 1.73 eV; (−2/−3) at 4.42 eV.", "At a charge of −3, one Cu atom nearby moves 1.7 Å towards the site, and then has 3 Cl at 2.17 to 2.33 Å and 1 Cu at 2.45 Å, while 3 other Cu atoms move 1.1 to 1.5 Å. At a charge of −2, with one unpaired electron and 70% of the atoms' spin on two Cu, one Cu atom nearby moves 3.1 Å, into the empty site, and then has 2 Cl at 2.08 to 2.12 Å and 1 Cu at 2.41 Å, while one other Cu atom moves 3.0 Å towards the site. At a charge of −1, one Cu atom nearby moves 3.6 Å, into the empty site, and then has 4 Cl at 2.14 to 2.28 Å.", "At a charge of +1 at least one starting structure didn't settle, or rearranged the whole cell, and is left out. At a charge of −1 or above, the vacancy's holes can bond the anions around it in many ways. So further starting structures brought those anions together, or moved one towards the empty site. The most promising new structures, if any, were also relaxed in r²SCAN, and count where it finds them clearly lower. A still lower one isn't ruled out. Not every starting structure settled in the search for a distortion that traps a hole at a charge of −3, so a lower state at a charge of −2 may have been missed.", "At a charge of −2 and −1 it has in effect become Cu on Al's site beside a vacancy of Cu. No barrier to that change was calculated, so a plain vacancy may persist, with other levels. Only the nearest neighbours are listed, so longer bonds may be left out.", "In the study in r²SCAN, the last electron at a charge of −3 is bound hardly more deeply, if at all, than one that traps itself in the perfect crystal, which gains 0.64 eV with its self-interaction avoided. So it may belong or pass to the host, and that charge may not be stable. HSE06 often makes so wide a gap too narrow, by a few tenths of an eV or, in the widest, by over 2 eV, so levels may lie further from one edge or both than is given, and one just inside the true gap may be missed."], "on_the_method": {"known_error": "This sort of defect wasn't checked systematically, but donors' levels deeper than 0.1 eV were 0.3 eV from measured ones on average, and anion vacancies' 0.5 eV."}}, "run_times": {"this_property": ["Our DFT code, r²SCAN single point (12 atoms, 36 k-points): 6 s on 4 vCPUs (Intel Xeon 6975P-C).", "Our DFT code, HSE06 single point with band energies (12 atoms, 18 k-points, bands at 1 k-point): 29 s on 16 vCPUs (AMD EPYC).", "Our DFT code, r²SCAN single point with band energies (12 atoms, 64 k-points, bands at 4 k-points): 13 s on 4 vCPUs (AMD EPYC).", "Our DFT code, r²SCAN DFPT Γ-point phonons, permittivity and Born charges with their ground state (12 atoms, 36 k-points, further k-points of its own for the field's response): 62 s on 4 vCPUs (Intel Xeon 6975P-C).", "pydefect, finite-size charge corrections, 40 runs: 1 to 3 s each on 4 vCPUs, summing to 96 s.", "Its runs, timed or not, include those on the perfect crystal, and the semilocal search for the defect's structures."]}}